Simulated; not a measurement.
{"formula": "Ni3O4", "space_group": "Fd-3m", "property": "electric field gradients and quadrupole couplings", "method": {"name": "r²SCAN+U (U = 2.4 eV on Ni)", "program": "our DFT code", "known_error": "In our tests on 74 crystals, none a known magnet or with a U, 83 quadrupole couplings lay typically 10% from the measured ones, but small ones can be far off, and in four salts with nearly degenerate d orbitals Fe's Mössbauer splittings were mostly 1.6 to 3 times too large."}, "notes": ["The gradients are for atoms at rest. Vzz is the tensor's principal value of largest size. A coupling is the size of eQVzz/h, for the isotope's tabulated quadrupole moment Q (Stone, IAEA, INDC(NDS)-0833, 2021). A site's number counts its element's sites in the structure's order.", "The gradients are those of the magnetic state, whose order, uneven filling of the orbitals or slight distortion can give a site a gradient or an asymmetry that the structure's symmetry forbids. Where it makes a site's atoms differ, the largest is given. An NQR line leaves out the hyperfine field of that order, which would split it.", "The remaining notes are on the crystal's structure and ground state.", "r²SCAN+U can choose the wrong magnetic order, or give one to a crystal that really has none."], "caution": "Some of these results are doubtful; see the notes after them.", "structure": {"origin_choice": 2, "cell": {"a": 8.172}, "sites": [["Ni", "8a", 0.125, 0.125, 0.125], ["Ni", "16d", 0.5, 0.5, 0.5], ["O", "32e", 0.2571, 0.2571, 0.2571]], "relaxed_in": "r²SCAN+U (U = 2.4 eV on Ni)", "starting_structure": "a guess, made by putting other elements into another crystal's structure, and relaxing or resizing it with learned potentials"}, "values": {"sites": {"Ni1": {"Vzz_1e21_V_per_m2": 0.0}, "Ni2": {"Vzz_1e21_V_per_m2": 0.14, "asymmetry": 0.0, "isotope": "61Ni", "quadrupole_coupling_size_MHz": 0.55, "highest_NQR_line_MHz": 0.275}, "O": {"Vzz_1e21_V_per_m2": 2.88, "asymmetry": 0.0, "Vzz_axis": "along ⟨111⟩ (towards a neighbouring Ni)", "isotope": "17O", "quadrupole_coupling_size_MHz": 1.78, "highest_NQR_line_MHz": 0.535}}}, "ground_state": {"method": "r²SCAN+U", "program": "our DFT code", "energy_above_hull_meV_per_atom": 51, "magnetic_order": "ferrimagnetic"}, "notes_on_the_results": {"notes": ["Among the atoms of O, Vzz lies along 4 different directions.", "By Löwdin's projections, O's p orbital along the axis of Vzz holds 1.66 electrons, and the two across it 1.72 each on average. These counts move charge from anions to cations, so they compare only between sites with like neighbours, and to about 0.03 electron. In our tests an imbalance of under 0.2 electron followed the gradient poorly.", "The gradient at Ni2 is less sure than the known error says. In our repeats of gradients over 0.3 × 10²¹ V/m² that passed our other checks, our DFT code's and VASP's sizes differed by over a quarter at 17 of 48 sites of Ni and 12 of 44 of Ir, against 4% of all others.", "At Ni2, a coarser mesh of k-points may change the gradient by up to a quarter, or by 0.04 × 10²¹ V/m² where it is small.", "The remaining notes are on the crystal's structure and ground state.", "The crystal's relaxation began in space group I4_1/amd with 14 atoms in the primitive cell, and ended within 0.03 Å of the higher symmetry of space group Fd-3m.", "The Ni ions lie on a symmetry axis and, by a rough count from the net moment, may have their d level partly filled, and no run started from a Jahn–Teller distortion that alternates from ion to ion. So r²SCAN+U could have missed a gap that needs such a distortion, or an order of the orbitals or charges.", "The electrons with a U may settle in several states, and this is the lowest that a search found in this cell.", "The crystal comes out as a metal with its U, which suits insulators: a U favours moments, and an order of charges or orbitals that would open a gap can be missed."]}, "run_times": {"this_property": ["Our DFT code, r²SCAN+U single point with electric field gradients (14 atoms, 11×11×11 k-mesh, spin-polarised): 18 s on 16 vCPUs (AMD EPYC).", "Our DFT code, r²SCAN+U single point with electric field gradients (14 atoms, 9×9×9 k-mesh, spin-polarised): 42 s on 4 vCPUs (AMD EPYC).", "Our DFT code, r²SCAN+U single point (14 atoms, 9×9×9 k-mesh, spin-polarised): 54 s on 4 vCPUs (AMD EPYC).", "Together these used 11 vCPU-minutes."]}}